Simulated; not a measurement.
{"formula": "Mg3PtGa", "space_group": "P2_1/c", "property": "Bader charges", "method": {"name": "r²SCAN, with Bader's analysis of the density", "program": "our DFT code", "known_error": "In our tests on over 100 crystals, our DFT code's and VASP's mean charges of an element differed by 0.01 e in the median, and by about 0.3 e at most, in perchlorates, where our DFT code's match a calculation with all the electrons."}, "notes": ["Sites are numbered by element in the order of the structure's list, and are given only where an element's atoms differ by 0.05 e or more.", "A Bader charge is not an oxidation state: in a salt it's usually smaller, and in an alloy it also counts how the atoms share the space.", "Our own script averages the atoms' charges, and gives any maximum of the density on a bond between two like atoms of a non-metal or metalloid to those atoms.", "Electrons between the atoms, as in an electride, count as an atom's unless the density has a maximum there.", "The values leave out spin–orbit coupling."], "structure": {"cell": {"a": 6.799, "b": 6.391, "c": 8.912, "beta": 103.46}, "sites": [["Mg", "4e", 0.1272, 0.1438, 0.4246], ["Mg", "4e", 0.217, 0.5406, 0.6305], ["Mg", "4e", 0.3019, 0.0391, 0.7509], ["Pt", "4e", 0.0708, 0.7465, 0.3591], ["Ga", "4e", 0.4501, 0.6986, 0.9681]], "relaxed_in": "r²SCAN", "starting_structure": "a calculated one from the Alexandria database"}, "values": {"mean_charges_e": {"Mg": 1.5, "Pt": -3.22, "Ga": -1.29}, "charges_of_unlike_sites_e": {"Mg1": 1.53, "Mg2": 1.52, "Mg3": 1.45}, "mean_basin_volumes_Å3": {"Mg": 7.1, "Pt": 40.3, "Ga": 32.5}}, "ground_state": {"method": "r²SCAN", "program": "our DFT code", "energy_above_hull_meV_per_atom": 75, "magnetic_order": "none"}, "run_times": {"this_property": ["Our DFT code, r²SCAN single point with Bader charges (20 atoms, 240 k-points): 45 s on 16 vCPUs (Intel Xeon)."]}}